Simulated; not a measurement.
{"material": "amorphous Hf₄₆Zr₃₆Al₁₈ oxynitride with 13% N", "nominal_atomic_percent": {"Al": 6.44, "Hf": 16.47, "N": 8.35, "O": 55.86, "Zr": 12.89}, "how_its_cells_were_made": "The learned potential PET-MAD-S 1.6 cooled 6 melts of about 101 atoms (starting temperature 4300 to 4400 K) at 95 to 290 K/ps, with its pressure corrected to DFT's, to 45% of their starting temperature, and then to 300 K in a few ps. VASP, in r²SCAN+rVV10 without spin, then relaxed each glass's atoms and volume at 0 K. Springs kept the hot anions from pairing. So fast a quench leaves more disorder than a real glass has, and the composition may really crystallise or unmix.", "cell": "Number 4 of 6. One cell's values scatter about the glass's.", "atoms_in_the_cell": {"Al": 7, "Hf": 17, "N": 9, "O": 57, "Zr": 13}, "structure": {"method": "A learned potential's quench, last relaxed in r²SCAN+rVV10 by our DFT code.", "cubic_cell_side_angstrom": 10.792, "positions_angstrom": {"Al": [[4.57, 1.71, 3.49], [6.93, 10.74, 5.55], [1.34, 2.0, 8.64], [2.75, 6.03, 9.33], [5.32, 5.91, 0.05], [7.84, 5.67, 2.35], [4.27, 3.34, 9.4]], "Hf": [[1.79, 1.26, 4.4], [2.98, 6.84, 6.38], [7.39, 3.19, 4.67], [10.23, 3.9, 3.32], [2.11, 9.1, 0.15], [5.98, 9.28, 9.97], [5.8, 6.96, 7.82], [8.43, 9.52, 7.8], [0.5, 4.4, 6.22], [0.6, 1.17, 1.01], [3.8, 4.04, 5.09], [3.3, 7.07, 2.79], [7.06, 1.67, 8.91], [8.49, 6.66, 10.51], [6.78, 8.97, 2.48], [8.3, 4.7, 7.37], [5.83, 6.44, 4.65]], "N": [[9.97, 5.94, 6.8], [8.58, 2.9, 8.29], [5.09, 7.94, 3.25], [8.47, 10.25, 2.31], [6.58, 8.79, 8.05], [0.45, 0.62, 2.96], [9.35, 3.56, 5.48], [4.71, 5.51, 6.11], [9.52, 5.3, 1.54]], "O": [[2.5, 0.49, 0.72], [2.06, 0.38, 8.3], [2.14, 5.22, 5.4], [2.91, 2.71, 8.56], [7.35, 6.69, 6.04], [1.64, 8.2, 7.22], [6.9, 5.7, 0.84], [4.14, 5.24, 3.45], [2.74, 7.88, 4.58], [7.6, 0.58, 7.18], [6.83, 4.04, 6.33], [3.92, 5.99, 1.08], [8.52, 2.88, 2.8], [0.9, 3.15, 4.49], [0.1, 0.53, 5.53], [1.66, 5.6, 7.89], [10.03, 5.66, 9.58], [10.34, 8.47, 3.94], [6.13, 10.22, 4.01], [0.5, 2.42, 10.08], [5.37, 2.57, 8.21], [6.85, 2.2, 10.79], [3.79, 7.07, 8.22], [9.31, 8.23, 9.28], [8.11, 1.17, 4.84], [4.05, 9.35, 0.05], [3.15, 2.79, 3.21], [5.21, 0.07, 6.22], [10.06, 8.52, 6.86], [7.47, 8.38, 0.49], [1.9, 4.87, 10.59], [5.59, 7.32, 9.93], [2.58, 10.51, 5.82], [5.59, 1.76, 2.14], [5.07, 0.4, 9.38], [6.1, 10.41, 1.08], [7.44, 5.91, 8.79], [1.7, 7.48, 9.84], [7.82, 10.52, 9.66], [1.84, 8.22, 1.9], [5.4, 2.63, 4.7], [8.21, 9.42, 5.56], [9.91, 7.86, 0.92], [3.96, 2.91, 0.32], [7.84, 7.29, 3.23], [0.76, 3.24, 1.73], [1.61, 5.67, 2.51], [4.45, 5.05, 9.52], [0.38, 10.13, 10.76], [10.13, 0.14, 7.96], [3.06, 2.29, 5.93], [4.91, 8.0, 6.03], [9.38, 1.1, 0.6], [10.15, 5.81, 4.1], [0.47, 2.73, 7.32], [3.54, 0.3, 3.57], [6.95, 4.92, 3.66]], "Zr": [[3.89, 1.11, 7.37], [4.49, 0.81, 0.53], [0.03, 7.05, 2.47], [2.88, 4.21, 1.69], [9.19, 9.77, 0.28], [9.69, 10.44, 3.93], [4.26, 9.5, 4.79], [0.04, 4.28, 10.79], [9.4, 1.76, 6.74], [7.6, 1.4, 1.65], [9.17, 7.33, 5.33], [0.93, 10.05, 6.97], [0.12, 7.12, 8.24]]}}, "density": {"method": "The volume that VASP's r²SCAN+rVV10 gave after the learned potential's quench.", "known_error": "It was 4% from the measured density (root mean square) in 45 oxide glasses and dense films.", "g_per_cm3": 7.2}, "thermal_conductivity": {"method": "Calculated by the harmonic theory of Allen and Feldman, in r²SCAN+rVV10 without spin, by our plane-wave PAW DFT code. That relaxed the cell's atoms again at its volume, to 0.003 eV/Å, and found its force constants by perturbation theory, at 500 eV and Γ. They were interpolated to 4×4×4 wavevectors, with the long-ranged forces of the Born charges. A mode's diffusivity sums its couplings to the others by the heat flux, and we gave that sum's delta function a Gaussian's standard deviation of 1.2 meV, which is four spacings of the lower half of the modes. The modes have Bose–Einstein statistics, and the structure is frozen at every temperature. Anharmonicity, the long free paths of sound waves, any electrons' heat and a film's interfaces are left out.", "known_error": "It usually reads low, and it failed its check on films. For about 55 bulk oxide glasses at room temperature, it gave a median 0.8 of the measured value, and 0.65 to 1.1 for eight in ten. About a quarter of those were measured as diffusivities, which we multiplied by our own heat capacities. For 19 oxide and nitride films the median was 0.8 too, but that range was 0.5 to 1.6, and it predicted the changes between one laboratory's films no better than assuming none. In–Zn and In–Ga–Zn oxides read 0.45 to 0.75, and no oxide of Hf or Zr could be checked. Other temperatures are nearly unchecked, and the cold values can be much lower still, as Si₃N₄'s was at 100 K.", "at_300_k_w_per_m_k": 0.863, "along_x_y_and_z_at_300_k_w_per_m_k": [0.909, 0.845, 0.835], "by_temperature_w_per_m_k": {"100 K": 0.388, "150 K": 0.56, "200 K": 0.694, "250 K": 0.792, "300 K": 0.863, "400 K": 0.952, "500 K": 1.0, "600 K": 1.03}}, "dielectric_response": {"method": "Perturbation theory in r²SCAN+rVV10 by our DFT code, on a shifted 2×2×2 mesh, with the ions' part from the harmonic modes at Γ. One soft mode can dominate that part in a cell.", "known_error": "These weren't themselves checked against measurements. In 356 oxide cells both constants were a median 2% above those of a method in VASP, whose static constant erred by about 25% against measured oxides. That one was 1.6 to 1.8 times too high for five of nine films with much La or Zr, and only 0.4 to 0.6 of the four highest measured constants, those of Nb₂O₅, SrTa₂O₆, LaLuO₃ and a bismuth borate.", "electronic_dielectric_constant": 4.69, "static_dielectric_constant": 24.4, "mean_born_charges_e": {"Al": 3.07, "Hf": 4.86, "N": -3.09, "O": -2.48, "Zr": 5.0}}, "notes_on_the_results": {"remarks": ["1 of the 6 melts showed Bragg peaks at first, and ended amorphous only when cooled again, faster."]}, "run_times": ["r²SCAN+rVV10 relaxation, perturbation theory with a field and Allen–Feldman sums in our DFT code (103 atoms): 754 s on 16 vCPUs (AMD EPYC)."]}